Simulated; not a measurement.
{"formula": "Hg2SnI2", "space_group": "Cmmm", "property": "band gap", "method": {"name": "HSE06, without phonons or spin–orbit coupling, but for the values that name the coupling", "program": "dft", "known_error": "In our tests HSE06 closed several narrow gaps, of up to 0.3 eV, and an optical one of 0.75 eV. A zero can also be false where the real crystal has a lower symmetry."}, "notes": ["The calculation keeps the crystal's symmetry, so it could miss a gap that needs orbitals or charges to order, or atoms to pair."], "values": {"band_gap_eV": 0.0, "band_gap_with_spin_orbit_eV": 0.0}, "structure": {"cell": {"a": 8.548, "b": 9.57, "c": 4.402}, "sites": [["Hg", "4g", 0.3358, 0, 0], ["Sn", "2a", 0, 0, 0], ["I", "4j", 0, 0.2312, 0.5]], "relaxed_in": "r²SCAN+rVV10", "starting_structure": "a calculated one from the Alexandria database"}, "ground_state": {"method": "r²SCAN+rVV10", "program": "dft", "energy_above_hull_meV_per_atom": 62, "band_gap_eV": 0.0, "band_gap_with_spin_orbit_eV": 0.0, "magnetic_order": "none"}, "notes_on_the_results": {"notes": ["The valence and conduction bands overlap, by at least 0.38 eV.", "When HSE06 is made self-consistent with spin–orbit coupling, any gap is still under 0.05 eV."]}, "run_times": {"this_property": ["HSE06 single point with band energies (5 atoms, 90 k-points, bands at 8 k-points): 21 s on 16 vCPUs (Intel Xeon).", "HSE06+SOC single point with band energies (5 atoms, 90 k-points, bands at 2 k-points): 1.7 min on 16 vCPUs (Intel Xeon).", "Together these used 33 vCPU-minutes."]}}